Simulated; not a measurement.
{"series": "Ta through openings in monolayer GaSe", "what_changes": "the opening", "about": "These values are gathered from the members' own records, and the series may have further members that aren't given here. A pair of members is compared in the methods that have both. The methods disagree on it if two put it in opposite orders, each by more than any stated margin, and it's otherwise too close to tell if one is within that margin. Signs are counted likewise. A percentage is null where the mean size is within the margin. Agreement between methods doesn't show that they're right.", "quantities": [{"quantity": "the barrier for one neutral atom to pass through, from where it lands on the upper face (0 where it falls into the opening; a low one can hide a deep trap, as it leaves out the energy to get away), in eV", "methods_and_checks": ["Plane-wave PAW DFT in our DFT code, on a neutral, free-standing sheet. r²SCAN+rVV10 (in TaS₂ and NbS₂, rev-vdW-DF2) relaxed the minima and paths, which the learned potential PET-MAD-S 1.6 proposed, and the other functionals are single points at its structures. The barriers are unchecked, as we found no measured one for a metal's passage through a known opening. Against related measurements, mostly on supported sheets or bulk crystals, r²SCAN+rVV10 missed two of our marks. Taking a top under the free atom's energy plus 0.3 eV as passable, it gave 4 of 5 reported outcomes (3 of them inferred with DFT's help), but not the only one that was blocked, Au at bilayer silica. For K on graphene it gave a binding 46% (0.46 eV) stronger, and a height just over 7% lower, than those on graphite, against marks of 25% and 7%. It met our marks on 6 bond lengths in graphene's holes (1.2% off on average; 4 are EXAFS fits of N-doped carbon powders) and on adatoms' sites and magnetism (5 of 6 right, but not Co's site). The search can miss a lower path or minimum. A second one, with other random starts and twice the effort, moved 5 of 58 random cases' barriers by over 0.1 eV: one down by 0.4 eV (53%), and four up by 8 to 14%. Another learned potential led DFT to a barrier over 0.1 eV lower in 2 of 27 (by 4 to 5%), and to such a deeper minimum in 1 of 28 (by 7% of its binding). Cells about twice as large moved 10 barriers by 0.05 eV on average (1.5% of their mean, but 45% of the smallest), and their binding energies by up to 7%, though the cases that depend most on the k-mesh weren't among them. In 4 cases VASP, on the same structures, differed by up to 0.02 eV in the barrier (at most 8%) and up to 0.13 eV in the binding energy (29% of that one)."], "members": [{"member": "no defect", "note": "A trap lies on the path, out of which the atom has to climb about 3.2 eV in r²SCAN+rVV10, more than the barrier from above. The highest hop stays outside the sheet, on one face, so the crossing itself is easier than the barrier.", "r²SCAN+rVV10": 0.06, "HSE06+rVV10": 0.06, "rev-vdW-DF2": 0.13, "RPBE": 0.08}, {"member": "one Se vacancy in the upper face", "note": "A trap lies on the path, out of which the atom has to climb about 1.9 eV in r²SCAN+rVV10, more than the barrier from above. On the way from below the atom meets a trap, out of which it has to climb about 2.2 eV in r²SCAN+rVV10, more than the barrier from that side. In r²SCAN+rVV10 the opening holds the atom 5.4 eV more tightly than the perfect sheet does, so getting away costs more than passing. At the landing from below the guest has pulled one of the sheet's atoms from its place, so the opening has changed.", "r²SCAN+rVV10": 0.52, "HSE06+rVV10": 0.63, "rev-vdW-DF2": 0.25, "RPBE": 0.21}], "agreement": {"margin": 0.1, "all methods": {"on_each_member's_sign": {"agree": 1, "disagree": 0, "too_close_to_tell": 1}, "on_each_pair's_order": {"agree": 1, "disagree": 0}}, "HSE06+rVV10 against r²SCAN+rVV10": {"on_each_member's_sign": {"agree": 1, "disagree": 0, "too_close_to_tell": 1}, "on_each_pair's_order": {"agree": 1, "disagree": 0}, "mean_difference": 0.055, "mean_absolute_difference_as_percent_of_the_mean_size": 19.0, "mean_absolute_difference_in_changes_between_members_as_percent_of_their_mean_size": 23.9}, "rev-vdW-DF2 against r²SCAN+rVV10": {"on_each_member's_sign": {"agree": 1, "disagree": 0, "too_close_to_tell": 1}, "on_each_pair's_order": {"agree": 1, "disagree": 0}, "mean_difference": -0.1, "mean_absolute_difference_as_percent_of_the_mean_size": 58.6, "mean_absolute_difference_in_changes_between_members_as_percent_of_their_mean_size": 73.9}, "RPBE against r²SCAN+rVV10": {"on_each_member's_sign": {"agree": 1, "disagree": 0, "too_close_to_tell": 1}, "on_each_pair's_order": {"agree": 1, "disagree": 0}, "mean_difference": -0.145, "mean_absolute_difference_as_percent_of_the_mean_size": 56.9, "mean_absolute_difference_in_changes_between_members_as_percent_of_their_mean_size": 71.7}}}, {"quantity": "the atom's binding energy in the deepest minimum that was found at the opening with the sheet's atoms in their places, from the free atom (positive where it binds), in eV", "methods_and_checks": ["Plane-wave PAW DFT in our DFT code, on a neutral, free-standing sheet. r²SCAN+rVV10 (in TaS₂ and NbS₂, rev-vdW-DF2) relaxed the minima and paths, which the learned potential PET-MAD-S 1.6 proposed, and the other functionals are single points at its structures. The barriers are unchecked, as we found no measured one for a metal's passage through a known opening. Against related measurements, mostly on supported sheets or bulk crystals, r²SCAN+rVV10 missed two of our marks. Taking a top under the free atom's energy plus 0.3 eV as passable, it gave 4 of 5 reported outcomes (3 of them inferred with DFT's help), but not the only one that was blocked, Au at bilayer silica. For K on graphene it gave a binding 46% (0.46 eV) stronger, and a height just over 7% lower, than those on graphite, against marks of 25% and 7%. It met our marks on 6 bond lengths in graphene's holes (1.2% off on average; 4 are EXAFS fits of N-doped carbon powders) and on adatoms' sites and magnetism (5 of 6 right, but not Co's site). The search can miss a lower path or minimum. A second one, with other random starts and twice the effort, moved 5 of 58 random cases' barriers by over 0.1 eV: one down by 0.4 eV (53%), and four up by 8 to 14%. Another learned potential led DFT to a barrier over 0.1 eV lower in 2 of 27 (by 4 to 5%), and to such a deeper minimum in 1 of 28 (by 7% of its binding). Cells about twice as large moved 10 barriers by 0.05 eV on average (1.5% of their mean, but 45% of the smallest), and their binding energies by up to 7%, though the cases that depend most on the k-mesh weren't among them. In 4 cases VASP, on the same structures, differed by up to 0.02 eV in the barrier (at most 8%) and up to 0.13 eV in the binding energy (29% of that one)."], "members": [{"member": "no defect", "note": "In r²SCAN+rVV10 a minimum with an atom of the sheet out of its place lies 0.29 eV deeper.", "r²SCAN+rVV10": 4.55, "HSE06+rVV10": 4.52, "rev-vdW-DF2": 4.66, "RPBE": 3.99}, {"member": "one Se vacancy in the upper face", "note": "At the landing from below the guest has pulled one of the sheet's atoms from its place, so the opening has changed.", "r²SCAN+rVV10": 6.79, "HSE06+rVV10": 6.8, "rev-vdW-DF2": 6.58, "RPBE": 5.83}], "agreement": {"margin": 0.1, "all methods": {"on_each_member's_sign": {"agree": 2, "disagree": 0}, "on_each_pair's_order": {"agree": 1, "disagree": 0}}, "HSE06+rVV10 against r²SCAN+rVV10": {"on_each_member's_sign": {"agree": 2, "disagree": 0}, "on_each_pair's_order": {"agree": 1, "disagree": 0}, "mean_difference": -0.01, "mean_absolute_difference_as_percent_of_the_mean_size": 0.4, "mean_absolute_difference_in_changes_between_members_as_percent_of_their_mean_size": 1.8}, "rev-vdW-DF2 against r²SCAN+rVV10": {"on_each_member's_sign": {"agree": 2, "disagree": 0}, "on_each_pair's_order": {"agree": 1, "disagree": 0}, "mean_difference": -0.05, "mean_absolute_difference_as_percent_of_the_mean_size": 2.8, "mean_absolute_difference_in_changes_between_members_as_percent_of_their_mean_size": 14.3}, "RPBE against r²SCAN+rVV10": {"on_each_member's_sign": {"agree": 2, "disagree": 0}, "on_each_pair's_order": {"agree": 1, "disagree": 0}, "mean_difference": -0.76, "mean_absolute_difference_as_percent_of_the_mean_size": 13.4, "mean_absolute_difference_in_changes_between_members_as_percent_of_their_mean_size": 17.9}}}]}